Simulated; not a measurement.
{"formula": "AcScZn2Al2", "space_group": "P-3m1", "property": "plasma frequency and Fermi velocity", "method": {"name": "r²SCAN", "program": "The DFT code and BoltzTraP2 26.3.1", "known_error": "In our tests on 28 metals, its plasma frequencies missed the measured ones by 13% in the median and were mostly too high, most of all in the magnets Fe and FeSn, at 1.7 and 2.6 times the measured."}, "notes": ["BoltzTraP2 interpolated the bands from 493 irreducible k-points. The sums over the Fermi surface are at 300 K, without spin–orbit coupling. The plasma frequency is Drude's, unscreened. All electrons are taken to have one mean free path λ, which isn't calculated. Correlations that make electrons heavier are left out.", "These are the figures of the magnetic order that is given, and can change much with that order."], "caution": "The crystal's structure or ground state is in some doubt; see the notes after the results.", "structure": {"cell": {"a": 4.434, "c": 7.707}, "sites": [["Ac", "1a", 0, 0, 0], ["Sc", "1b", 0, 0, 0.5], ["Zn", "2d", "1/3", "2/3", 0.3161], ["Al", "2d", "1/3", "2/3", 0.6977]], "relaxed_in": "r²SCAN", "starting_structure": "a calculated one from the Alexandria database"}, "values": {"plasma_frequency_eV": 3.83, "rms_fermi_velocity_1e5_m_per_s": 5.09, "resistivity_times_mean_free_path_1e-16_ohm_m2": 18.3, "lowest_plasma_frequency_eV": 2.17, "highest_plasma_frequency_eV": 4.44, "resistivity_times_mean_free_path_along_best_axis_1e-16_ohm_m2": 14.1, "resistivity_times_mean_free_path_along_worst_axis_1e-16_ohm_m2": 45.1, "spin_polarisation_of_current_percent": -11}, "ground_state": {"method": "r²SCAN", "program": "dft", "energy_above_hull_meV_per_atom": 0, "magnetic_order": "ferromagnetic", "kind_of_order_is_decided_in_this_method": false}, "notes_on_the_results": {"notes": ["The plasma frequency is 4.44 eV in the ab plane and 2.17 along c, with a root mean square of 3.83.", "The resistivity times λ is 14.1 × 10⁻¹⁶ Ω m² in the ab plane and 45.1 along c, with a harmonic mean of 18.3.", "The mean plasma frequency is 2.55 eV for the majority spin and 2.86 eV for the minority spin, which add in squares. In these sums the two spins have 0.19 and 0.29 states per eV and atom, with root-mean-square velocities of 5.36 and 4.90 × 10⁵ m/s. With one relaxation time, the current's spin polarisation is 11%, in favour of the minority spin.", "The remaining notes are on the crystal's structure and ground state.", "The magnetic order is undecided, since the lowest states are too close to rank with confidence. DFT often gives a metal weak moments that the real one lacks, so this one's may not be real."]}, "run_times": {"this_property": ["r²SCAN single point with band energies, 5 runs (6 atoms, 847 k-points, spin-polarised): from 19 s (bands at 76 k-points) to 39 s (bands at 320 k-points) on 16 vCPUs (Intel Xeon), summing to 2.4 min.", "BoltzTraP2, band interpolation and Boltzmann transport, 3 runs (6 atoms): from 5 s (9 bands, 76 irreducible k-points) to 6 s (10 bands, 493 irreducible k-points) on 4 vCPUs (AMD EPYC), summing to 16 s.", "Together these used 39 vCPU-minutes."]}}